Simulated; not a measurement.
{"formula": "Cs2NaInF6", "space_group": "Fm-3m", "property": "infrared spectrum", "method": {"name": "r²SCAN, from the harmonic vibrations at Γ and the Born charges", "program": "dft", "known_error": "In our tests of r²SCAN on 200 measured infrared and Raman lines of 41 crystals, half of the frequencies were within 1.6% and nine in ten within 7%, soft ones worst, but no intensity was compared with a measurement."}, "notes": ["By symmetry, the optical modes are A1g + Eg + 2T2g, seen in Raman spectra alone; 4T1u, seen in infrared spectra alone; and T1g + T2u, seen in neither.", "Only a few kinds of bond are examined in naming a mode's motion, so it may also stretch others.", "The lines are at their harmonic, transverse frequencies. Stability away from Γ wasn't calculated. Intensities are areas, averaged over directions and for a mole of the formula as it's written. A relative one has the largest as 100, and is null where symmetry forbids the line. Only the main shares of the kinetic energy are given.", "The remaining notes are on the crystal's structure and ground state.", "The gap of a halide in r²SCAN is typically 25 to 35% too narrow, by our tests."], "caution": "Some of these results are doubtful; see the notes after them.", "structure": {"cell": {"a": 8.885}, "sites": [["Cs", "8c", 0.25, 0.25, 0.25], ["Na", "4a", 0, 0, 0], ["In", "4b", 0.5, 0.5, 0.5], ["F", "24e", 0.2644, 0, 0]], "relaxed_in": "r²SCAN", "starting_structure": "a measured one from the Crystallography Open Database"}, "values": {"infrared_active_lines": 4, "strongest_line_cm-1": 182, "its_intensity_km_per_mol": 655, "total_intensity_km_per_mol": 1691, "highest_polar_longitudinal_frequency_cm-1": 465, "lines": [{"frequency_cm-1": 76, "symmetry": "T2g", "relative_intensity": null, "raman_active": true, "kinetic_energy": "Cs 100%"}, {"frequency_cm-1": 96, "symmetry": "T1u", "relative_intensity": 20, "raman_active": false, "kinetic_energy": "Cs 48%, In 28%, F 20%"}, {"frequency_cm-1": 107, "symmetry": "T1g", "relative_intensity": null, "raman_active": false, "kinetic_energy": "F 100%", "motion": "turns InF₆ groups"}, {"frequency_cm-1": 154, "symmetry": "T2u", "relative_intensity": null, "raman_active": false, "kinetic_energy": "F 100%", "motion": "bends InF₆ groups"}, {"frequency_cm-1": 182, "symmetry": "T1u", "relative_intensity": 100, "raman_active": false, "kinetic_energy": "Na 75%, F 25%"}, {"frequency_cm-1": 203, "symmetry": "T1u", "relative_intensity": 45, "raman_active": false, "kinetic_energy": "F 52%, In 31%, Na 17%", "motion": "bends InF₆ groups"}, {"frequency_cm-1": 212, "symmetry": "T2g", "relative_intensity": null, "raman_active": true, "kinetic_energy": "F 100%", "motion": "bends InF₆ groups"}, {"frequency_cm-1": 345, "symmetry": "Eg", "relative_intensity": null, "raman_active": true, "kinetic_energy": "F 100%", "motion": "stretches In–F antisymmetrically"}, {"frequency_cm-1": 427, "symmetry": "T1u", "relative_intensity": 93, "raman_active": false, "kinetic_energy": "F 82%, In 18%", "motion": "stretches In–F antisymmetrically"}, {"frequency_cm-1": 479, "symmetry": "A1g", "relative_intensity": null, "raman_active": true, "kinetic_energy": "F 100%", "motion": "stretches In–F symmetrically"}]}, "ground_state": {"method": "r²SCAN", "program": "dft", "energy_above_hull_meV_per_atom": 0, "magnetic_order": "none"}, "notes_on_the_results": {"notes": ["The second strongest line, at 427 cm⁻¹, is 93% as strong as the strongest, so a small error could make them change places.", "The Born charges, as means over directions and each element's atoms, are 1.33 for Cs, 1.19 for Na, 2.96 for In and −1.14 for F. A flat surface's strongest phonon polariton, at which the permittivity is −1, lies at 452 cm⁻¹, and most of its motion is that of lines of higher frequency than the one at 182 cm⁻¹."]}, "run_times": {"this_property": ["r²SCAN DFPT Γ-point phonons, permittivity and Born charges with their ground state (10 atoms, 4×4×4 k-mesh, further k-points of its own for the field's response): 31 s on 4 vCPUs (Intel Xeon 6975P-C)."]}}